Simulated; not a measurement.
{"formula": "NiWO4", "space_group": "C2/m", "property": "refractive index and optical absorption", "method": {"name": "r²SCAN+U by independent particles, moved to HSE06's gap, without excitons, local fields, phonons or spin–orbit coupling", "program": "dft", "known_error": "We have no test on magnets, and in our tests on 54 other crystals with direct gaps over 1.2 eV, it missed the refractive index measured below the gap by 3% on average."}, "notes": ["In a magnet one shift for all transitions is crude, and those within an ion's own shell, which colour many such crystals, are missing. If p, d or f levels of W form a band edge, spin–orbit coupling mixes them, which can brighten a weak or forbidden transition, though not one that parity forbids.", "Spin–orbit coupling, which is left out, narrows the band gap by an estimated 0.06 eV, and may move the onsets by as much.", "The onsets share the error of HSE06's gap. In our tests on 44 magnetic insulators of 3d metals, HSE06 missed the measured gap, mostly an edge of absorption, by 0.7 eV on average, and was usually too wide.", "Coordinates of k are in the reciprocal axes of the conventional cell.", "The remaining notes are on the crystal's structure and ground state.", "In our tests on oxides of divalent Mn or Ni, the gap in r²SCAN with a U was mostly too narrow, by up to 1.8 eV.", "r²SCAN+U can choose the wrong magnetic order, or give one to a crystal that really has none."], "caution": "The crystal's structure or ground state is in some doubt; see the notes after the results.", "values": {"refractive_index_at_long_wavelengths": 2.09, "electronic_permittivity": 4.37, "refractive_index_at_589_nm": 2.15, "refractive_index_at_589_nm_by_polarisation": {"nearly perpendicular to the ab plane": 2.11, "along b": 2.17, "at 6° from a": 2.17}, "birefringence_at_long_wavelengths": 0.059, "birefringence_at_589_nm": 0.064, "abbe_number": 27, "onset_of_direct_absorption_at_1_per_μm_eV": 4.9, "onset_above_band_gap_eV": 0.18, "onset_of_direct_absorption_at_10_per_μm_eV": 5.11, "direct_absorption_at_589_nm_per_μm": 0, "efficiency_of_an_ideal_solar_cell_0.5_μm_thick_by_direct_absorption_percent": 0.0}, "structure": {"cell": {"a": 9.634, "b": 8.781, "c": 7.724, "beta": 114.43}, "sites": [["Ni", "4g", 0, 0.1876, 0], ["Ni", "4i", 0.1873, 0, 0.3429], ["W", "4h", 0, 0.2152, 0.5], ["W", "4i", 0.2159, 0, 0.8631], ["O", "4i", 0.1516, 0, 0.0627], ["O", "4i", 0.1501, 0, 0.5866], ["O", "8j", 0.0049, 0.1503, 0.7392], ["O", "8j", 0.1564, 0.3369, 0.5768], ["O", "8j", 0.162, 0.3439, 0.0794]], "relaxed_in": "r²SCAN+U (U = 2.4 eV on Ni and 3 eV on W)", "starting_structure": "a guess, made by putting other elements into another crystal's structure, and relaxing or resizing it with learned potentials"}, "ground_state": {"method": "r²SCAN+U", "program": "dft", "energy_above_hull_meV_per_atom": 35, "magnetic_order": "ferromagnetic", "kind_of_order_is_decided_in_this_method": false}, "notes_on_the_results": {"notes": ["Every transition is moved up by 0.86 eV, which makes the least direct gap 4.85 eV, as in HSE06. The band gap in HSE06 is 4.72 eV, and without a phonon or the flip of a spin nothing is absorbed between the two.", "The transition across r²SCAN+U's least direct gap, at a point near k = (0, 0.5, 0.5), is forbidden or nearly so: its Kane energy 2|p|²/m is under 0.01 eV. The first transition at that point whose mean Kane energy is 1 eV or more lies 0.60 eV higher.", "The polarisations' onsets lie close together: their spread, from where one reaches 1 per μm to where all do, is 0.07 eV.", "Up to 12 eV, the mean ε₂, smoothed, has peaks of 6.7 at 6.3 eV and 5.0 at 9.5 eV.", "The remaining notes are on the crystal's structure and ground state.", "The crystal lies 35 meV per atom above another structure of this formula, a measured one (COD 8103678) in space group P2/c.", "The magnetic order is undecided, since the lowest states are too close to rank with confidence.", "The gap depends on the order: in r²SCAN+U and on the same k-points, another state, with opposed spins and no net moment, has a gap that is 0.25 eV wider."]}, "run_times": {"this_property": ["HSE06 single point with band energies (24 atoms, 18 k-points, bands at 10 k-points, spin-polarised): 77 s on 16 vCPUs (AMD EPYC).", "r²SCAN+U single point with independent-particle optics, 2 runs (24 atoms, 256 k-points, spin-polarised): 1.9 min (1 k-point for the optics, 80 empty bands) and 23 min (107 empty bands) on 16 vCPUs (AMD EPYC).", "Together these used 6.9 vCPU-hours."]}}